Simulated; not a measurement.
{"formula": "BaSrMgAsP", "space_group": "Cmc2_1", "property": "band gap under pressure", "method": {"name": "r²SCAN+rVV10, from cells of slightly less and more volume with the shape and atoms relaxed, at 0 K", "program": "dft", "known_error": "In our tests of r²SCAN on nine mostly stiff crystals without moments, the gap's dE/d ln V was on average 1.0 eV from the measured one and its dE/dP 7 meV per GPa, though a soft crystal's error per GPa can be many times that."}, "notes": ["The remaining notes are on the crystal's structure and ground state.", "The gap in r²SCAN+rVV10 is typically 20 to 30% too narrow, by our tests."], "structure": {"cell": {"a": 4.484, "b": 17.455, "c": 7.426}, "sites": [["Ba", "4a", 0, 0.1996, 0], ["Sr", "4a", 0, 0.0311, 0.3045], ["Mg", "4a", 0, 0.409, 0.155], ["As", "4a", 0, 0.1649, 0.5683], ["P", "4a", 0, 0.4462, 0.5091]], "relaxed_in": "r²SCAN+rVV10", "starting_structure": "a calculated one from the Open Quantum Materials Database"}, "values": {"gap_slope_with_pressure_meV_per_GPa": -58.6, "gap_slope_with_log_volume_eV": 2.45, "least_direct_gap_slope_with_log_volume_eV": 2.04, "hydrostatic_bulk_modulus_GPa": 41.8}, "ground_state": {"method": "r²SCAN+rVV10", "program": "dft", "energy_above_hull_meV_per_atom": 3, "band_gap_eV": 1.26, "magnetic_order": "none"}, "notes_on_the_results": {"notes": ["With 2% less and more volume (steps of 0.02 in ln V), and the shape and atoms relaxed, the pressure changes by +0.87 and −0.80 GPa, which is a bulk modulus of 41.8 GPa. Each 1% of volume changes a by 0.23%, b by 0.23% and c by 0.55%.", "The r²SCAN+rVV10 gap changes by −50 meV when squeezed and by +48 meV when stretched, so dE/d ln V is 2.45 eV and dE/dP is −58.6 meV per GPa.", "The least direct gap changes by −42 meV when squeezed and by +40 meV when stretched, so its dE/d ln V is 2.04 eV and its dE/dP is −48.8 meV per GPa."]}, "run_times": {"this_property": ["r²SCAN+rVV10 relaxation in a fixed cell, 6 runs (10 atoms, 160 k-points): from 16 s (1 step) to 35 s (5 steps) on 16 vCPUs (AMD EPYC), summing to 2.3 min.", "r²SCAN+rVV10 single point with band energies, 3 runs (10 atoms, bands at 30 k-points): from 17 s (45 k-points) to 18 s (36 k-points) on 4 vCPUs (AMD EPYC), summing to 52 s.", "Together these used 40 vCPU-minutes."]}}